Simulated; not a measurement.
{"series": "Capture at the levels of Ta_i in zinc-blende GaAs", "what_changes": "the charge", "about": "These values are gathered from the members' own records, and the series may have further members that aren't given here. A pair of members is compared in the methods that have both. The methods disagree on it if two put it in opposite orders, each by more than any stated margin, and it's otherwise too close to tell if one is within that margin. Signs are counted likewise. A percentage is null where the mean size is within the margin. Agreement between methods doesn't show that they're right.", "quantities": [{"quantity": "the level above the valence band, in eV", "methods_and_checks": ["DFT, in supercells of 120 to 224 sites, with the screened hybrid HSE06, r²SCAN with 1/ε∞ of exact exchange (DD-r²SCAN), the middle-range hybrid HISS and plain r²SCAN. Each has its own band edges and its own curves, along the line between the two charges' minima. A small v is a vacancy. HSE06's levels passed their lab check, missing 55 measured ones, mostly in Si, Ge and GaN, by 0.13 eV on average (10% of the gap), while HISS's and r²SCAN's failed it. HSE06's differences within a host missed by 0.14 eV, nearly their own mean size, its only three in oxides were about 0.4 eV too shallow, and no gate oxide or silicon nitride was checked."], "members": [{"member": "(+2/+1)", "HSE06": 0.88, "DD-r²SCAN": 0.88, "HISS": 1.1, "r²SCAN": 0.65}, {"member": "(+1/0)", "note": "It's outside the gap in r²SCAN.", "HSE06": 1.29, "DD-r²SCAN": 1.27, "HISS": 1.55, "r²SCAN": 1.02}], "agreement": {"margin": 0.03, "all methods": {"on_each_member's_sign": {"disagree": 0}, "on_each_pair's_order": {"disagree": 0}}, "DD-r²SCAN against HSE06": {"on_each_member's_sign": {"disagree": 0}, "on_each_pair's_order": {"disagree": 0}, "mean_difference": -0.01, "mean_absolute_difference_as_percent_of_the_mean_size": 0.9, "mean_absolute_difference_in_changes_between_members_as_percent_of_their_mean_size": 4.9}, "HISS against HSE06": {"on_each_member's_sign": {"disagree": 0}, "on_each_pair's_order": {"disagree": 0}, "mean_difference": 0.24, "mean_absolute_difference_as_percent_of_the_mean_size": 22.1, "mean_absolute_difference_in_changes_between_members_as_percent_of_their_mean_size": 9.8}, "r²SCAN against HSE06": {"on_each_member's_sign": {"disagree": 0}, "on_each_pair's_order": {"disagree": 0}, "mean_difference": -0.25, "mean_absolute_difference_as_percent_of_the_mean_size": 23.0, "mean_absolute_difference_in_changes_between_members_as_percent_of_their_mean_size": 9.8}}}, {"quantity": "the mean of the two charges' relaxation energies, in eV", "methods_and_checks": ["DFT, in supercells of 120 to 224 sites, with the screened hybrid HSE06, r²SCAN with 1/ε∞ of exact exchange (DD-r²SCAN), the middle-range hybrid HISS and plain r²SCAN. Each has its own band edges and its own curves, along the line between the two charges' minima. A small v is a vacancy. These missed their lab check: 20 in HSE06, mostly in GaN, were too large by 0.17 eV on average (53% of their mean), as an offset and not a factor, though changes within a host were good to 28%."], "members": [{"member": "(+2/+1)"}, {"member": "(+1/0)"}]}, {"quantity": "the classical barrier to capturing an electron, in eV, where the level is in the gap and the curves give one under 2.5", "methods_and_checks": ["DFT, in supercells of 120 to 224 sites, with the screened hybrid HSE06, r²SCAN with 1/ε∞ of exact exchange (DD-r²SCAN), the middle-range hybrid HISS and plain r²SCAN. Each has its own band edges and its own curves, along the line between the two charges' minima. A small v is a vacancy. These missed their lab check: half of 16 in HSE06 were 0.12 to 2.3 eV where the measured activation energy is under 0.09, so a high one doesn't show that the real capture is slow."], "members": [{"member": "(+2/+1)", "note": "HSE06's, DD-r²SCAN's, HISS's and r²SCAN's rest on an extended curve.", "r²SCAN": 0.03}, {"member": "(+1/0)", "HSE06": 0.03, "DD-r²SCAN": 0.02, "HISS": 0.0}]}, {"quantity": "the classical barrier to capturing a hole, in eV, where the level is in the gap and the curves give one under 2.5", "methods_and_checks": ["DFT, in supercells of 120 to 224 sites, with the screened hybrid HSE06, r²SCAN with 1/ε∞ of exact exchange (DD-r²SCAN), the middle-range hybrid HISS and plain r²SCAN. Each has its own band edges and its own curves, along the line between the two charges' minima. A small v is a vacancy. These missed their lab check: half of 16 in HSE06 were 0.12 to 2.3 eV where the measured activation energy is under 0.09, so a high one doesn't show that the real capture is slow."], "members": [{"member": "(+2/+1)"}, {"member": "(+1/0)", "note": "HSE06's and DD-r²SCAN's rest on an extended curve."}]}]}